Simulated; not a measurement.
{"formula": "CaTiO3", "space_group": "Pm-3m", "property": "core-level shift in X-ray photoemission", "of": {"line": "O 1s", "reference": "IrO₂, in space group 136"}, "method": {"name": "r²SCAN without spin–orbit coupling, with a core electron taken out of one atom in a supercell of 80 atoms, and the valence electrons relaxed (ΔSCF). Our own script subtracts the reference crystal's result", "program": "VASP 6.6.1, with our DFT code and pydefect 0.10.1 for a charged supercell's images", "known_error": "In our tests on 16 lines of oxides with a gap, 11 shifts were 0.4 to 1.5 eV above the measured ones, by 1.1 on average, and the others, which were Ti's and those of the narrow-gap Bi₂O₂Se, were up to 0.8 below them."}, "notes": ["The hole leaves the supercell charged. The screening part includes a correction of +0.38 eV for its periodic images, with the electrons' permittivity of 5.6 that our DFT code gives in r²SCAN.", "Counted from the valence band's top, as the known error's measurements of such crystals are too, a shift tells as much of that top as of the atom's charge. Counted from the Fermi level, as most spectra are, the line would lie higher by up to that top's real distance from the conduction band. The top is r²SCAN's, whose error differs between kinds of state, so a small shift between two crystals with unlike tops may be the functional's.", "A positive shift is a higher binding energy than the reference's. The initial-state part is from the level's depth in the ground state, and the screening part is positive where the hole is screened less well than in the reference. Satellites, vibrations and surfaces are left out.", "The level's depth is from the crystal's own cell, and the screening part from two runs of the supercell with the same settings, with the hole and without. There the hole's atom is a species of its own, and the others may have softer PAW files.", "The reference was calculated at its measured structure.", "The remaining notes are on the crystal's structure and ground state.", "The gap in r²SCAN is typically 20 to 30% too narrow, by our tests."], "values": {"binding_energy_from_the_valence_band_top_eV": 527.9, "binding_energy_shift_eV": -2.1, "initial_state_part_eV": -3.28, "screening_part_eV": 1.18, "counted_from": "the valence band's top", "reference_counted_from": "the Fermi level"}, "structure": {"cell": {"a": 3.852}, "sites": [["Ca", "1a", 0, 0, 0], ["Ti", "1b", 0.5, 0.5, 0.5], ["O", "3c", 0, 0.5, 0.5]], "relaxed_in": "r²SCAN", "starting_structure": "a calculated one from the Materials Project"}, "ground_state": {"method": "r²SCAN", "program": "our DFT code", "energy_above_hull_meV_per_atom": 66, "magnetic_order": "none"}, "notes_on_the_results": {"notes": ["The remaining notes are on the crystal's structure and ground state.", "The crystal lies 66 meV per atom above another structure of this formula, a measured one (COD 1567488) in space group Pnma."]}, "run_times": {"this_property": ["Our DFT code, r²SCAN DFPT permittivity and Born charges with their ground state (5 atoms, 500 k-points, 500-point k-mesh for the density and further k-points of its own for the field's response): 9 s on 4 vCPUs (AMD EPYC).", "pydefect, image-charge correction: 3 s on 4 vCPUs (Intel Xeon).", "Its runs, timed or not, include those on its reference."]}}